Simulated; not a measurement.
{"kind": "a ferroelectric domain wall in a random alloy", "material": "Al₀.₈₃₃B₀.₁₆₇N", "phase": "wurtzite (P6₃mc), whose non-polar parent has flat hexagonal layers. That phase is assumed, and needn't be the stable one, nor switch in practice", "condition": "on its own relaxed lattice", "wall": "180° wall on (10-10), the zigzag inversion boundary IDB*", "method": "Plane-wave PAW DFT at 0 K, with no applied field and no zero-point energy, in the DFT code, whose builds are named with the runs below. The main method is r²SCAN+rVV10, on whose forces the structures were relaxed. The periodic cell has 216 sites and two walls, and is 24 Å long. It holds one random arrangement (number 3), with the guests spread evenly over the planes, and its lattice is the single domain's, relaxed in the host's shape. The wall's energy is the mean of four walls, from two cells in which the domains have changed places, so that the alloy's local preference for either domain cancels. One wall was then put at four places, 2.6 Å apart, which climbing elastic bands join, with the wall held flat, so that all the rows of atoms in one plane reverse together. A wall that moves row by row meets lower barriers. The learned potential PET-MAD proposed starts and steps. It relaxed 6 shaken copies of each single domain, 11 of each place of the wall and several starting paths for each band, and DFT tried the lowest. A copy of a single domain in which a row had reversed wasn't counted, though in a rich alloy one can be lower. The values in r²SCAN, PBEsol, LDA and HSE06 are single points on the main method's structures, stretched as each one's lattice of the pure host is, which tend to agree better than separate relaxations would. In a rich alloy the pure host's stretch leaves the other methods under stress. The DFT code's energies are on a shifted 2×2×1 k-mesh, at a cutoff of 540 eV (510 in HSE06). Its search for lower electronic states was on for each of those points, which were closed shells, without spin.", "numerical_checks": "One arrangement in a small cell is only a sample. Along one series of AlScN the wall's energy strayed from a smooth trend by up to about 20%. Barriers hold only for the cell that is named, since in AlN eight lone defects' effects on one changed by 100% of their mean size, on average, in a cell of twice the area.", "series": ["The 180° wall on (10-10), the zigzag inversion boundary IDB*, in AlN alloyed with B, in arrangement 3, changing the share of its Al that is replaced", "The 180° wall on (10-10), the zigzag inversion boundary IDB*, in AlN with about 17% of its Al replaced, in arrangement 3, changing the guests"], "lab_check": "No measured barrier or binding energy was found, nor any directly measured wall energy, so those are unchecked. The main method met five of six marks on walls' structure and gap, which were set beforehand. At GaN's (10-10) wall one domain's Ga layers lie 7.5 pm along c from the other's N layers, against a measured 8 ± 1 (7% less), and the wall expands by 4.7 pm, against 0 ± 4, which is the miss (1.7% of the planes' spacing; Labat et al., doi:10.1021/acsnano.5b03857). That plane is lower than (11-20), as is seen. The gap there is unchanged within 0.4%, where luminescence suggests a fall of 0.55% (arXiv:1607.04036). That met its mark only barely, so small changes of a gap shouldn't be trusted. In GaN with 31% Sc, the steps between facing columns are 2% larger for the metals, and 15% smaller for N, than those imaged in a film that its authors modelled at that share (arXiv:2312.08645).", "wall_energy_mJ_per_m2": {"r²SCAN+rVV10": 267, "r²SCAN": 254, "PBEsol": 260, "LDA": 277, "HSE06": 256}, "mean_barrier_of_the_three_steps_in_both_directions_mJ_per_m2": {"r²SCAN+rVV10": 520, "r²SCAN": 519, "PBEsol": 490, "LDA": 512, "HSE06": 524}, "agreement": "The methods agree on the sign of the wall's energy, and span 8% of the largest value. The methods agree on the sign of the mean barrier to one step of the wall, and span 6% of the largest value.", "frame": "The wall lies in the xy plane, with the domain A above it and B below, and a step moves it upwards, so that B grows. From the non-polar parent, A's cations are shifted against its anions towards +x, and B's towards −x, and at a 90° wall both towards +z as well. A row is a line of atoms along x.", "steps": [{"band": 1, "cations_in_the_rows_that_reverse": {"Al": 10, "B": 2}, "barrier_upwards_and_downwards_eV": {"r²SCAN+rVV10": [2.84, 2.652], "r²SCAN": [2.805, 2.641], "PBEsol": [2.777, 2.517], "LDA": [2.885, 2.605], "HSE06": [2.866, 2.665]}}, {"band": 2, "cations_in_the_rows_that_reverse": {"Al": 10, "B": 2}, "barrier_upwards_and_downwards_eV": {"r²SCAN+rVV10": [3.048, 3.294], "r²SCAN": [3.038, 3.28], "PBEsol": [2.903, 3.173], "LDA": [2.995, 3.259], "HSE06": [3.069, 3.32]}}, {"band": 3, "cations_in_the_rows_that_reverse": {"Al": 10, "B": 2}, "barrier_upwards_and_downwards_eV": {"r²SCAN+rVV10": [2.491, 2.775], "r²SCAN": [2.468, 2.872], "PBEsol": [2.375, 2.433], "LDA": [2.484, 2.419], "HSE06": [2.474, 2.806]}}], "in_r²SCAN+rVV10": {"lattice_Å": {"a": 3.019, "c": 4.844}, "shift_between_the_domains_as_a_share_of_the_pure_host's": 0.984, "wall's_area_in_the_cell_Å2": 87.7, "pure_host's_wall_energy_mJ_per_m2": 257, "bonds_and_charges": {"about": "An ion's neighbours are the counter-ions within 1.27 times the mean of its three shortest bonds.", "in_a_single_domain": {"Al": {"ions_by_number_of_neighbours": {"4": 90}, "shortest_mean_longest_bond_Å": [1.818, 1.878, 1.952], "least_and_most_Bader_charge": [2.49, 2.51]}, "N": {"least_and_most_Bader_charge": [-2.51, -2.15]}, "B": {"ions_by_number_of_neighbours": {"4": 18}, "shortest_mean_longest_bond_Å": [1.589, 1.664, 1.808], "least_and_most_Bader_charge": [2.15, 2.22]}}, "within_2.9_Å_of_the_walls": {"Al": {"ions_by_number_of_neighbours": {"4": 40}, "shortest_mean_longest_bond_Å": [1.79, 1.873, 1.973], "least_and_most_Bader_charge": [2.49, 2.51]}, "N": {"least_and_most_Bader_charge": [-2.52, -2.29]}, "B": {"ions_by_number_of_neighbours": {"4": 8}, "shortest_mean_longest_bond_Å": [1.581, 1.65, 1.837], "least_and_most_Bader_charge": [2.18, 2.24]}}}}, "gap_on_the_k-mesh,_which_misses_Γ,_in_a_single_domain_and_with_the_walls_eV": {"r²SCAN+rVV10": [5.52, 5.43], "HSE06": [6.27, 6.19]}, "structure_in_r²SCAN+rVV10": {"about": "The atoms within 2.9 Å of the plane where the domains were joined, in Å.", "cell": [[9.688, 0.0, 0.0], [0.0, 9.056, 0.0], [0.127, 1.537, 23.548]], "atoms": ["Al -0.406 6.143 -1.824", "N 2.702 6.078 -1.773", "Al -0.370 -0.054 -1.705", "N 2.577 0.167 -1.626", "Al -0.251 2.971 -1.736", "N 2.477 2.846 -1.818", "Al 4.577 6.040 -1.739", "N 7.412 6.235 -1.709", "Al 4.489 0.025 -1.696", "N 7.444 -0.197 -1.627", "Al 4.398 2.977 -1.709", "N 7.569 2.996 -1.699", "Al 2.094 7.574 -0.868", "N 0.255 7.530 -0.901", "B 1.948 1.490 -0.911", "N 0.337 1.465 -0.788", "Al 2.059 4.511 -0.988", "N 0.161 4.594 -0.999", "B 6.879 7.515 -0.949", "N 5.262 7.558 -0.917", "Al 6.942 1.457 -0.864", "N 5.075 1.518 -0.865", "Al 7.025 4.596 -0.861", "N 5.100 4.497 -0.877", "Al 0.267 7.574 0.917", "N 2.169 7.512 0.967", "B 0.458 1.503 0.874", "N 2.084 1.531 0.748", "Al 0.249 4.544 0.870", "N 2.146 4.558 0.852", "Al 5.298 7.523 0.925", "N 7.192 7.404 0.859", "Al 5.171 1.517 0.961", "N 7.037 1.503 0.990", "Al 5.232 4.557 0.962", "N 7.175 4.714 1.044", "Al 2.737 9.071 1.705", "N -0.134 9.241 1.655", "Al 2.714 3.055 1.709", "N -0.117 2.853 1.634", "Al 2.774 5.999 1.788", "N -0.401 6.067 1.795", "Al 7.687 9.008 1.750", "N 4.621 9.030 1.769", "Al 7.684 3.030 1.790", "N 4.579 3.041 1.763", "B 7.696 6.101 1.726", "N 4.617 6.055 1.775"]}, "run_times": ["r²SCAN+rVV10 relaxation of the unit cell, with starts or steps proposed by the learned potential PET-MAD, and its Berry phases (4 atoms): 26 s on 8 vCPUs (AMD EPYC).", "r²SCAN+rVV10 relaxations and elastic bands of a clean wall in the DFT code, with starts or steps proposed by the learned potential PET-MAD (36 atoms): 259 s on 8 vCPUs (AMD EPYC).", "r²SCAN+rVV10 single points, with a search for lower electronic states (36 atoms): 39 s on 8 vCPUs (AMD EPYC).", "r²SCAN+rVV10 relaxations of the alloy's two single domains, in the DFT code, with starts or steps proposed by the learned potential PET-MAD (216 atoms): 207 s on 16 vCPUs (AMD EPYC).", "r²SCAN+rVV10 relaxations of the alloy with the wall at one place, in the DFT code, with starts or steps proposed by the learned potential PET-MAD, 5 runs (216 atoms): 169 to 377 s each on 16 vCPUs (AMD EPYC).", "r²SCAN+rVV10 elastic bands of one step of the wall, in the DFT code, with starts or steps proposed by the learned potential PET-MAD, 3 runs (216 atoms): 1,125 to 4,144 s each on 16 vCPUs (AMD EPYC).", "r²SCAN+rVV10 single points, with a search for lower electronic states (216 atoms): 358 s on 16 vCPUs (AMD EPYC).", "r²SCAN relaxation of the unit cell, with starts or steps proposed by the learned potential PET-MAD, and its Berry phases (4 atoms): 22 s on 8 vCPUs (AMD EPYC).", "r²SCAN single points, with a search for lower electronic states (216 atoms): 273 s on 16 vCPUs (AMD EPYC).", "PBEsol relaxation of the unit cell, with starts or steps proposed by the learned potential PET-MAD, and its Berry phases (4 atoms): 20 s on 8 vCPUs (AMD EPYC).", "PBEsol single points, with a search for lower electronic states (216 atoms): 204 s on 16 vCPUs (AMD EPYC).", "LDA relaxation of the unit cell, with starts or steps proposed by the learned potential PET-MAD, and its Berry phases (4 atoms): 17 s on 8 vCPUs (AMD EPYC).", "LDA single points, with a search for lower electronic states (216 atoms): 144 s on 16 vCPUs (AMD EPYC).", "HSE06 relaxation of the unit cell, with starts or steps proposed by the learned potential PET-MAD (4 atoms): 19 s on 8 vCPUs (AMD EPYC).", "HSE06 single points, with a search for lower electronic states (216 atoms): 96 s on one H200."]}